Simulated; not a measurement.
{"formula": "Fe3Se4", "space_group": "C2/m", "property": "phonon spectrum", "method": {"name": "harmonic phonons by finite displacements in r²SCAN+rVV10", "program": "The DFT code for the forces and phonopy 4.13 for the interpolation, with our own scripts for the force constants and sums", "known_error": "In our tests on crystals that r²SCAN makes magnetic metals, the highest optical frequency at Γ, without any longitudinal shift, was typically 4% from the measured one and at worst 19% (12 crystals), but it gave a stable ferromagnet (hcp Co) a large imaginary mode in two programs."}, "notes": ["The force constants are from frozen waves at 14 distinct wavevectors, on a superlattice that is at least 13 Å across.", "The electrons are smeared by 0.15 eV, which weakens any anomaly that comes from the Fermi surface.", "The sums over the modes are given whether or not the crystal survives to each temperature, and leave out anharmonicity, thermal expansion, the electrons' part and the spins' part.", "The k-points can move a metal's low modes far: in our tests a denser mesh raised one by half in one metal, and made a large imaginary one real in another.", "An instability that the Fermi surface causes between the calculated wavevectors could be missed, as could a weak one to a uniform strain.", "The Debye temperature is that of a Debye spectrum with the same mean frequency, and can lie far from the usual one, which rests on the sound waves.", "The dispersion's lines are in the reciprocal axes of the conventional cell, and run from Γ up to the wave that doubles the primitive cell. A point with * is interpolated, which is least sure for the lowest branches, and can make a real mode imaginary.", "Wavevectors q are in the reciprocal axes of the conventional cell.", "The remaining notes are on the crystal's structure and ground state.", "A real form can lie above another if it is made at high pressure or temperature. DFT can also misrank two forms, as r²SCAN puts rutile above anatase, and hcp Co above bcc.", "r²SCAN+rVV10 can give a metal moments that are too large, or that the real one lacks, and can choose the wrong order."], "caution": "Some of these results are doubtful; see the notes after them.", "structure": {"cell": {"a": 13.027, "b": 3.606, "c": 6.508, "beta": 120.15}, "sites": [["Fe", "2a", 0, 0, 0], ["Fe", "4i", 0.245, 0, 0.287], ["Se", "4i", 0.1157, 0, 0.4573], ["Se", "4i", 0.3679, 0, 0.0361]], "relaxed_in": "r²SCAN+rVV10", "starting_structure": "a measured one from the Crystallography Open Database"}, "values": {"has_imaginary_modes": false, "highest_frequency_cm-1": 239, "optical_frequencies_at_gamma_cm-1": [72, 78, 95, 100, 102, 104, 138, 155, 157, 165, 171, 175, 177, 190, 211, 214, 222, 232], "frequencies_at_zone_boundary_cm-1": {"q = (1, 0, 0)": [47, 58, 60, 70, 86, 95, 97, 104, 115, 117, 131, 150, 166, 177, 177, 179, 188, 200, 206, 228, 238], "q = (0, 0, 1/2)": [47, 60, 60, 68, 74, 83, 92, 103, 120, 132, 145, 152, 154, 173, 174, 180, 192, 202, 212, 227, 230], "q = (1, 0, 1/2)": [47, 50, 67, 70, 75, 91, 96, 103, 122, 126, 135, 168, 169, 172, 174, 176, 179, 202, 216, 218, 231], "q = (1/2, 1/2, 1/2)": [48, 79, 79, 90, 91, 102, 108, 112, 118, 131, 132, 152, 167, 171, 182, 183, 194, 202, 209, 218, 229], "q = (1/2, 1/2, 0)": [52, 74, 86, 93, 97, 104, 109, 111, 118, 130, 140, 158, 167, 169, 176, 180, 200, 200, 209, 215, 216]}, "dispersion_cm-1": {"(ζ, 0, 0)": {"ζ = 0": [0, 0, 0, 72, 78, 95, 100, 102, 103, 138, 155, 157, 165, 171, 175, 177, 190, 211, 214, 222, 232], "ζ = 1/4*": [14, 18, 31, 76, 78, 92, 97, 100, 107, 133, 151, 158, 170, 171, 174, 178, 189, 210, 213, 224, 234], "ζ = 1/2": [27, 35, 60, 77, 82, 84, 97, 97, 111, 126, 143, 163, 164, 172, 179, 180, 184, 206, 211, 226, 238], "ζ = 3/4*": [39, 50, 69, 74, 82, 89, 95, 102, 113, 118, 136, 156, 165, 174, 179, 180, 186, 202, 208, 227, 239], "ζ = 1": [47, 58, 60, 70, 86, 95, 97, 104, 115, 117, 131, 150, 166, 177, 177, 179, 188, 200, 206, 228, 238]}, "(0, ζ, 0)": {"ζ = 0": [0, 0, 0, 72, 78, 95, 100, 102, 103, 138, 155, 157, 165, 171, 175, 177, 190, 211, 214, 222, 232], "ζ = 1/4*": [47, 53, 77, 84, 91, 98, 101, 106, 120, 140, 145, 146, 156, 171, 181, 194, 195, 203, 208, 215, 222], "ζ = 1/2": [43, 64, 92, 92, 94, 105, 108, 117, 121, 132, 133, 156, 168, 169, 176, 187, 190, 204, 208, 213, 218], "ζ = 3/4*": [50, 66, 68, 77, 82, 104, 105, 111, 128, 143, 144, 156, 164, 175, 175, 179, 185, 195, 197, 216, 219], "ζ = 1": [47, 58, 60, 70, 86, 95, 97, 104, 115, 117, 131, 150, 166, 177, 177, 179, 188, 200, 206, 228, 238]}, "(0, 0, ζ)": {"ζ = 0": [0, 0, 0, 72, 78, 95, 100, 102, 103, 138, 155, 157, 165, 171, 175, 177, 190, 211, 214, 222, 232], "ζ = 1/8*": [17, 18, 32, 71, 78, 92, 96, 100, 108, 137, 156, 156, 164, 171, 177, 178, 189, 208, 215, 223, 231], "ζ = 1/4*": [32, 35, 61, 68, 78, 86, 90, 97, 113, 135, 152, 156, 163, 173, 178, 179, 188, 205, 215, 226, 230], "ζ = 3/8*": [43, 50, 62, 74, 77, 83, 92, 93, 118, 133, 147, 155, 158, 174, 174, 180, 191, 202, 213, 228, 229], "ζ = 1/2": [47, 60, 60, 68, 74, 83, 92, 103, 120, 132, 145, 152, 154, 173, 174, 180, 192, 202, 212, 227, 230]}}, "density_of_states": {"bin_width_cm-1": 20, "percent_of_modes": [0, 1, 5, 10, 13, 11, 9, 9, 14, 11, 12, 5]}, "mean_frequency_cm-1": 140, "mean_frequency_by_element_cm-1": {"Fe": 138, "Se": 142}, "debye_temperature_of_the_mean_frequency_K": 269, "widest_gap_cm-1": 0, "zero_point_energy_meV_per_atom": 26.1, "vibrational_free_energy_meV_per_atom": {"50 K": 25, "100 K": 21, "200 K": -2, "298 K": -35, "600 K": -182, "1000 K": -436}, "vibrational_entropy_J_per_K_mol_atoms": {"50 K": 4.5, "100 K": 13.8, "200 K": 28.1, "298 K": 37.4, "600 K": 54.5, "1000 K": 67.1}, "isochoric_heat_capacity_J_per_K_mol_atoms": {"50 K": 8.9, "100 K": 17.7, "200 K": 22.7, "298 K": 23.9, "600 K": 24.7, "1000 K": 24.8}, "isochoric_specific_heat_at_298_K_J_per_g_K": 0.346, "mean_on_site_force_constant_N_per_m": {"Fe": 73, "Se": 106}, "rms_displacement_along_one_axis_at_298_K_Å": {"Fe": 0.118, "Se": 0.095}, "rms_displacement_along_one_axis_at_0_K_Å": {"Fe": 0.052, "Se": 0.043}, "rms_displacement_by_axis_at_298_K_Å": {"Fe": {"a": 0.125, "b": 0.106, "c": 0.115}, "Se": {"a": 0.1, "b": 0.092, "c": 0.096}}}, "measured": ["The measured heat capacity is 31.44 J/(K·mol of atoms), at 298 K (quoted by Matulová et al., International Journal of Molecular Sciences, 2022).", "The measured standard entropy is 39.97 J/(K·mol of atoms), at 298 K (quoted by Matulová et al., International Journal of Molecular Sciences, 2022).", "A measured heat capacity is at constant pressure, and so tends to lie above one at constant volume. It also includes any share of the spins and of the conduction electrons.", "A measured entropy includes any share of the spins and of the conduction electrons, and what expansion adds, which a value at a fixed volume leaves out.", "Measured: heat capacity 220.1 J/(mol K) (298.15 K, assessed value quoted in a review).", "Measured: heat capacity 220.1 J/(mol K), or 31.44 J/(K·mol of atoms) (298.15 K, assessed value quoted in a review).", "Measured: standard entropy 280 J/(mol K) (298 K).", "Measured: standard entropy 279.8 J/(mol K), or 39.97 J/(K·mol of atoms) (298.15 K, assessed value quoted in a review)."], "ground_state": {"method": "r²SCAN+rVV10", "program": "dft", "energy_above_hull_meV_per_atom": 57, "magnetic_order": "antiferromagnetic"}, "notes_on_the_results": {"notes": ["The zone's boundary is listed only where a wave doubles the cell. The softest mode there has 51% of its kinetic energy on Se and 49% on Fe. Fe moves furthest.", "The spectrum has no gap wider than 6 cm⁻¹.", "It's calculated as a metal, without LO–TO splitting, so if the real crystal has a gap, the top of each band of modes may be too low.", "The forces are those of its calculated antiferromagnetic order at 0 K.", "The remaining notes are on the crystal's structure and ground state.", "Its volume ends 7% larger than in the measured structure from which it began, which is beyond the usual error.", "Another structure of this formula, one built by analogy with a form of Co₃Se₄, in space group Fd-3m, lies 20 meV per atom below the crystal.", "The ground state's bands, in r²SCAN+rVV10, touch or overlap only slightly, and that functional can close a real gap."]}, "run_times": {"this_property": ["r²SCAN+rVV10 single point, 135 runs (spin-polarised): from 37 s (14 atoms, 384 k-points) to 13 min (56 atoms, 96 k-points) on 16 vCPUs, summing to 12 h.", "phonopy, phonon spectrum and thermal properties from given force constants (7 atoms): 2 s on 4 vCPUs (AMD EPYC).", "phonopy, phonon density of states from given force constants (7 atoms): 3 s on 4 vCPUs (AMD EPYC).", "phonopy, phonon dispersion from given force constants (7 atoms): 2 s on 4 vCPUs (AMD EPYC).", "Together these used 185 vCPU-hours."]}}